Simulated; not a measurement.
{"formula": "Na4BeH6", "space_group": "Cc", "property": "orbital make-up of the electronic states", "method": {"name": "r²SCAN, with Löwdin's projections of the states", "program": "our DFT code", "known_error": "In our tests on 61 crystals, our DFT code and VASP agreed within 0.05 eV on a centre and 1 point on a share nine times in ten, but another choice of orbitals often changes a share by 10 to 60% of itself, and typically moves a centre by 0.1 eV, or by 0.3 for an early metal's d and 0.7 for a metal's p."}, "notes": ["Our DFT code projects the states on free atoms' orbitals, made orthogonal by Löwdin's method, and our own script averages over energy, so counts and shares are approximate.", "A shell's centre is the mean energy of the middle 80% of its filled states, over all its element's atoms, and its marks are the means around their 10% and 90% points. Its count includes its share of the bonds, so a formally empty shell has one too.", "Energies are from the valence-band top, and states are counted down to −12 eV. A shell may have gaps between its marks, so its centre is a mean and needn't be a level. Weight in a distant band can pull a mark far out, and the centre too.", "The shares of the highest filled and the lowest empty state are means over any states that are degenerate with them. Those within 0.3 eV can differ, since a flatter band nearby can outweigh that state.", "The remaining notes are on the crystal's structure and ground state.", "The gap in r²SCAN is typically 20 to 30% too narrow, by our tests."], "caution": "Some of these results are doubtful; see the notes after them.", "values": {"filled_shells": {"H 1s": {"electrons_per_atom": 1.3, "centre_eV": -1.26, "lower_mark_eV": -3.8, "upper_mark_eV": -0.3}}, "shares_within_0.3_eV_of_the_valence_band_top_percent": {"H 1s": 88, "the rest": 12}, "shares_within_0.3_eV_of_the_conduction_band_bottom_percent": {"H 1s": 5, "the rest": 95}, "shares_of_the_highest_filled_state_percent": {"H 1s": 98, "the rest": 2}, "shares_of_the_lowest_empty_state_percent": {"H 1s": 6, "the rest": 94}}, "structure": {"cell": {"a": 10.79, "b": 5.82, "c": 10.843, "beta": 114.42}, "sites": [["Na", "4a", 0, 0.1137, 0], ["Na", "4a", 0.1173, 0.3081, 0.3483], ["Na", "4a", 0.2916, 0.3554, 0.6938], ["Na", "4a", 0.3486, 0.1248, 0.0101], ["Be", "4a", 0.0642, 0.2214, 0.7579], ["H", "4a", 0.0864, 0.4263, 0.6905], ["H", "4a", 0.1269, 0.0251, 0.7223], ["H", "4a", 0.1298, 0.2639, 0.9038], ["H", "4a", 0.3168, 0.2446, 0.5144], ["H", "4a", 0.419, 0.307, 0.2139], ["H", "4a", 0.4462, 0.2816, 0.8942]], "relaxed_in": "r²SCAN", "starting_structure": "a calculated one from the Alexandria database"}, "ground_state": {"method": "r²SCAN", "program": "our DFT code", "energy_above_hull_meV_per_atom": 43, "magnetic_order": "none"}, "notes_on_the_results": {"notes": ["The rest of the states lies in shells that aren't named, such as most elements' outer s, or in no orbital, as between the atoms. At the conduction-band bottom it is so large that the named shells are a poor description. Most metals' empty p shells aren't projected on, so their neighbours' counts and shares take in part of that weight."]}, "run_times": {"this_property": ["Our DFT code, r²SCAN single point with density of states (22 atoms, 5×5×5 k-mesh, 12×12×12 k-mesh for the density of states): 2.1 min on 16 vCPUs (Intel Xeon)."]}}